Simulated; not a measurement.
{"formula": "La3GaSi3", "space_group": "Imm2", "property": "phonon-limited electrical resistivity", "method": {"name": "An attempt at harmonic phonons and their coupling to the electrons by linear response in r²SCAN, without spin–orbit coupling, and then at the Boltzmann equation, whose result our own script scales to the converged plasma energy", "program": "dft", "known_error": "In our tests it gave 0.35 to 1.6 times the measured resistivities of 37 compounds, and typically 0.85 times."}, "notes": ["The DFT code relaxed the crystal again in r²SCAN, where its volume is the same. Linear response gave its harmonic phonons and their coupling to the electrons, on a mesh that stands for a supercell 12 Å wide. The electrons' smearing of 0.4 eV, with which the phonons were calculated, can hide a weak charge-density wave. For the sums over the Fermi surface, the phonons and their coupling were interpolated onto a much denser mesh.", "The remaining notes are on the crystal's structure and ground state.", "r²SCAN can give a metal moments that are too large, or that the real one lacks, and can choose the wrong order."], "caution": "Some of these results are doubtful; see the notes after them.", "structure": {"cell": {"a": 4.059, "b": 4.54, "c": 18.639}, "sites": [["La", "2a", 0, 0, 0], ["La", "2a", 0, 0, 0.3698], ["La", "2b", 0, 0.5, 0.6822], ["Ga", "2b", 0, 0.5, 0.2491], ["Si", "2a", 0, 0, 0.5466], ["Si", "2a", 0, 0, 0.8231], ["Si", "2b", 0, 0.5, 0.1185]], "relaxed_in": "r²SCAN", "starting_structure": "a calculated one from the Alexandria database"}, "values": {"resistivity_300K_microohm_cm": null}, "ground_state": {"method": "r²SCAN", "program": "dft", "energy_above_hull_meV_per_atom": 7, "magnetic_order": "ferromagnetic", "kind_of_order_is_decided_in_this_method": false}, "notes_on_the_results": {"notes": ["No value is given. The ground state has moments, which a run in PBEsol didn't keep, and this calculation is of the crystal without them.", "The run's numbers follow all the same. They may be far off.", "By the Boltzmann equation, phonons give a perfect crystal 102 μΩ cm at 300 K, as the inverse of its mean conductivity. It is 68.5 along a, 141 along b and 130 along c.", "Carriers, in r²SCAN: a plasma energy of 2.90 eV, 0.95 states per eV per atom at the Fermi level, and a root mean square speed of 0.29 × 10⁶ m/s. The plasma energy is a root mean square over directions. It is 3.57 along a, 2.44 along b and 2.56 along c. The density of states is averaged over much less than 0.1 eV, and a mean over that range differs from it.", "Scattering: λ = 0.64, and λ_tr = 0.72 with each collision counted by how much it turns the current. Half of λ_tr comes from phonons under 12.9 meV. The lifetime, by Drude's formula, is 5.69 fs.", "In μΩ cm, the resistivity is 1207 λ_tr over the square of the plasma energy in eV, times 0.96 for how fully 300 K excites the phonons, and times 1.04 for the rest: the current favours the states that scatter least, and the bands change within kT of the Fermi level. With only the temperature and the phonons' excitation changed, as in Ziman's formula, it rises by 0.361% per K at 300 K, and falls to 17.2 μΩ cm at 77 K, where that formula errs high. Half of the resistivity at 77 K comes from phonons under 11.9 meV.", "The mean free path, weighted by the current, is 2.10 nm. That is so short that a real crystal's resistivity would begin to saturate, below this value. A square wire 8 nm wide along a, the best of three directions at right angles, would have 79.6 μΩ cm, if its walls scatter every electron diffusely. Wires in other directions may differ: in our two tests on cubic metals, they gave up to 7% more in NiAl, and about twice as much in ReO₃.", "By Drude's formula, the resistivity is scaled from the plasma energy on the Fermi surface's mesh to the converged one. The mean free path isn't scaled, and its change with the mesh isn't given. With an eighth of the points on the mesh for the Fermi surface, the resistivity comes out within 1%, and the wire's differs by under 1%. The density of states on the mesh for the Fermi surface is 10% below the converged one, so λ is probably about as much too low. The figure that is given for the states at the Fermi level is the converged one, and not the mesh's. There were 2 runs, in which the phonons' mesh, the k-points and the Fermi surface's mesh stood for supercells of the following widths. At 12, 36 and 97 Å, the Fermi surface wasn't well resolved, and λ was 0.64. The run at 12, 36 and 146 Å gave this result. The phonons' own mesh wasn't refined. The phonons were calculated directly at none of the wavevectors that would double the primitive cell, so an instability there could be missed.", "The Fermi level lies on a narrow peak, where the density of states is 37% above its mean over about 0.2 eV either way. The smeared phonons don't feel that peak, and scattering would wash it out, so λ may be too high. Spin fluctuations are left out, and if they are strong here they would add to the resistivity.", "The remaining notes are on the crystal's structure and ground state.", "The magnetic order is undecided, since the lowest states are too close to rank with confidence."]}, "run_times": {"this_property": ["r²SCAN single point, 2 runs (7 atoms): 4 s (64 k-points) and 14 s (512 k-points) on 4 vCPUs (AMD EPYC).", "r²SCAN relaxation (7 atoms, 243 k-points, 5 steps): 10 s on 16 vCPUs (Intel Xeon).", "r²SCAN DFPT electron–phonon coupling with its ground state, Boltzmann resistivity and Eliashberg equations, 2 runs (7 atoms, 243 k-points, 9-point q-mesh): 22 min (4,608-point fine k- and q-mesh) and 32 min (15,552-point fine k- and q-mesh) on 60 vCPUs (AMD EPYC).", "Together these used 53 vCPU-hours."]}}